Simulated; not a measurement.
{"material": "amorphous SiO₂/largely crystalline HfO₂ with an oxide layer of 75% Ga and 25% Ba", "family": "dipole layers between amorphous silica and largely crystalline hafnia", "design": {"dopant": "Ga", "codopant": "Ba", "share": 25}, "added_cations_1e14_per_cm2": {"Ba": 1.81, "Ga": 5.44}, "method": "Learned potentials made this structure. NEP89 quenched the two films, and PET-MAD relaxed them, and then, with every mass set to 25 u, melted the middle of the stack at 5000 K, held it at 3200 K for 4.5 ps, cooled it to 1400 K in 9 ps and then to 100 K, and relaxed it. r²SCAN at 500 eV (PAW, Γ point, dipole correction) then relaxed it for up to 12 steps, towards 0.12 eV/Å. Atoms tagged 0 stayed where the potentials put them, and those tagged 2 moved as one body. The undoped stacks' and crystalline oxides' values were calculated beforehand in the DFT code, with the same PAW files. A threshold shift is the vacuum step of a blank, which is the same stack with a layer of HfO₂, less this stack's.", "check_against_measurements": "This method missed its check: for six elements, differences between mean shifts were 0.32 V off, where 0.25 was allowed and predicting no change gives 0.44. That supports a large change's direction, and not its size. The other quantities are unchecked. No measured shift was compared for Ba. No measured shift was compared for Ga.", "limits": "There is no silicon channel, gate metal or fixed charge, and the layer was put at the interface by hand. The potentials have no explicit long-range electrostatics. PET-MAD's energies favour large dipoles more than r²SCAN's do, so it probably exaggerates differences between layers. The slab's free faces can set its gap. The melt's height is fixed by an assumed volume for each oxide, which the added thickness mostly repeats.", "note": "This is one small glass. Its step scatters from glass to glass by 0.6 to 1.2 V, depending on the layer, so only the mean of many is a prediction. A state's shares are as the DFT code divides it among the atoms, and another division would give other shares.", "zero_of_the_shifts": "The blank only adds HfO₂ to HfO₂, which should shift nothing, yet its vacuum step lies 0.26 ± 0.05 V from that of the stack with no layer, for an unknown cause. So the zero of these shifts is unsure by about that much, and those from the blank were mostly more negative than the measured ones.", "threshold_shift_of_all_cells_V": {"mean": -0.39, "standard_error": 0.079, "cells": 128, "mean_from_the_stack_with_no_layer": -0.126}, "r2SCAN": {"vacuum_step_hafnia_less_silica_eV": -1.396, "slab_gap_eV": 4.361, "highest_filled_state_shares": {"O": 0.92, "Si": 0.0, "Hf": 0.03, "Ga": 0.03, "Ba": 0.02}, "lowest_empty_state_shares": {"O": 0.51, "Si": 0.03, "Hf": 0.31, "Ga": 0.13, "Ba": 0.02}, "threshold_shift_V": -0.229, "largest_force_left_eV_per_angstrom": 0.208, "dopants": {"Ba": {"effective_coordination_number": 6.95, "oxygen_bond_angstrom": 2.796, "share_of_its_oxygens_on_Si": 0.38, "share_of_its_oxygens_on_Hf": 0.62}, "Ga": {"effective_coordination_number": 4.35, "oxygen_bond_angstrom": 1.905, "share_of_its_oxygens_on_Si": 0.33, "share_of_its_oxygens_on_Hf": 0.75}}, "Si_O_Si_bridges": 43, "oxygens_on_one_Si": 10, "O_O_bonds": 0}, "structure_from_the_learned_potentials": {"cell_angstrom": [10.5, 10.5, 29.0], "elements": "O Si O O O O O O O O O O O Si Si Si O O Si Si O O O O Si Si O Si Si O Si O Si O O O O Si O Si Si O O O Si O O O O O Si O O O O O O O Si O Si O Si O O Si Si Si Si O O O O Hf O O O Hf O O O Hf O O Hf O O Hf Hf O O Hf O O O O Hf O O O O Hf Hf O Hf O Hf Hf O Hf O O O Hf O O Hf O O Hf O O O Hf Hf O Hf O O O O Hf Hf O O Hf O O O O O Hf O O Ga Ga O Ga O O Ba Ga O O Ga O Ba Ga O O O O O", "tags": "1001100011101111001100100000111001101100011111010110100111100001110011001211212221112211222111111221212222212112122211212211211122122112211122211111111111111111111", "positions_angstrom": [[7.699, 7.088, 12.357], [8.002, 7.991, 6.232], [7.133, 3.147, 7.603], [7.831, 6.551, 9.576], [0.601, 4.431, 9.641], [8.863, 3.274, 5.695], [6.727, 7.056, 5.846], [1.797, 2.548, 8.682], [10.142, 6.75, 12.678], [5.379, 7.13, 14.353], [1.597, 6.163, 11.191], [3.029, 1.208, 6.768], [0.101, 10.01, 14.939], [5.598, 10.422, 12.383], [0.617, 2.516, 12.183], [3.968, 7.797, 14.708], [7.755, 9.486, 5.57], [6.931, 1.698, 5.346], [3.589, 3.309, 11.909], [2.908, 9.348, 12.285], [6.109, 5.636, 7.978], [7.339, 0.576, 7.707], [0.082, 2.089, 10.706], [2.779, 5.827, 8.584], [5.842, 5.8, 6.391], [6.678, 1.872, 8.473], [9.803, 2.257, 8.151], [6.895, 0.259, 6.148], [4.58, 9.1, 9.795], [1.585, 5.619, 13.961], [0.837, 5.638, 12.545], [10.271, 7.116, 8.363], [10.006, 3.238, 6.832], [3.242, 8.892, 10.746], [4.83, 2.558, 11.196], [5.298, 10.439, 6.15], [5.707, 5.544, 10.642], [6.438, 2.514, 11.429], [10.113, 4.796, 7.278], [2.876, 5.554, 6.984], [8.895, 7.682, 9.022], [7.109, 2.155, 9.991], [7.174, 3.762, 12.178], [3.95, 0.066, 12.637], [9.098, 7.857, 12.025], [10.431, 1.381, 13.137], [8.03, 8.326, 7.817], [3.08, 4.24, 10.696], [1.516, 6.285, 6.399], [6.095, 9.655, 13.698], [0.018, 10.23, 13.343], [4.183, 9.732, 8.316], [6.568, 1.231, 12.403], [0.881, 2.665, 6.183], [4.234, 6.1, 6.26], [9.321, 8.319, 10.457], [3.107, 8.159, 13.384], [5.633, 9.858, 10.821], [2.038, 5.199, 9.938], [3.01, 3.944, 6.791], [10.464, 6.344, 6.939], [6.355, 4.455, 5.576], [4.367, 0.51, 7.354], [0.202, 4.088, 12.455], [2.246, 2.409, 12.323], [6.204, 6.4, 9.379], [2.219, 2.569, 7.102], [7.271, 3.165, 5.99], [0.354, 2.835, 9.32], [5.34, 7.757, 9.344], [9.401, 7.14, 5.933], [5.075, 1.674, 8.256], [9.633, 9.746, 17.844], [9.186, 10.19, 23.226], [3.983, 10.108, 19.779], [5.246, 1.641, 15.133], [5.685, 8.727, 21.832], [9.191, 5.865, 19.467], [2.186, 0.95, 21.646], [2.186, 3.475, 21.834], [7.436, 0.984, 23.602], [7.788, 8.492, 17.91], [5.923, 2.47, 18.124], [9.459, 7.284, 18.028], [7.435, 7.608, 22.122], [3.934, 6.235, 23.593], [3.959, 7.402, 19.945], [4.128, 3.447, 18.172], [2.186, 10.192, 23.227], [3.937, 9.042, 23.653], [9.184, 0.944, 21.643], [5.74, 0.803, 19.439], [7.448, 2.003, 20.104], [0.104, 1.855, 16.329], [8.926, 1.962, 18.115], [7.477, 7.348, 19.772], [5.844, 6.23, 16.093], [3.936, 0.984, 23.597], [2.186, 8.725, 21.835], [7.443, 10.048, 19.306], [5.686, 6.201, 21.641], [2.105, 6.159, 19.58], [3.935, 2.36, 22.126], [9.185, 3.47, 21.837], [5.686, 4.944, 23.222], [7.432, 3.794, 23.652], [3.934, 7.611, 22.124], [0.234, 3.196, 17.911], [7.434, 9.042, 23.649], [3.842, 8.892, 18.205], [3.683, 4.886, 19.462], [0.437, 3.791, 23.652], [0.561, 4.864, 19.349], [5.686, 10.193, 23.226], [9.187, 8.721, 21.834], [0.433, 6.232, 23.602], [9.231, 0.634, 19.568], [4.135, 9.118, 15.695], [9.189, 6.194, 21.641], [2.216, 0.887, 19.462], [2.18, 6.199, 21.643], [3.936, 3.794, 23.652], [7.772, 10.171, 16.231], [5.891, 10.376, 15.581], [0.435, 7.605, 22.127], [5.456, 5.071, 17.751], [5.678, 6.187, 19.453], [1.388, 9.845, 12.527], [0.436, 9.041, 23.654], [7.435, 6.235, 23.594], [7.316, 4.834, 19.707], [2.185, 4.943, 23.225], [7.434, 2.357, 22.128], [0.363, 7.315, 20.092], [8.979, 4.448, 17.87], [0.436, 2.356, 22.126], [5.685, 3.476, 21.832], [2.28, 2.48, 18.033], [1.005, 4.625, 16.582], [0.403, 2.103, 19.852], [5.688, 0.95, 21.645], [9.186, 4.942, 23.226], [0.433, 0.982, 23.598], [0.574, 10.08, 19.82], [0.474, 8.603, 18.646], [7.578, 3.28, 18.65], [6.484, 4.601, 15.151], [2.415, 5.09, 15.53], [9.315, 9.28, 12.792], [3.455, 6.628, 15.789], [2.396, 1.084, 15.548], [5.121, 3.435, 14.781], [5.307, 10.345, 17.615], [7.52, 7.221, 16.294], [9.545, 0.347, 16.289], [2.347, 10.246, 17.786], [9.397, 5.695, 15.494], [6.952, 5.525, 11.921], [5.616, 7.666, 17.923], [3.699, 3.786, 16.038], [4.018, 2.138, 19.899], [2.048, 7.66, 18.172], [4.147, 3.938, 13.284]]}, "structure_after_r2SCAN": {"cell_angstrom": [10.5, 10.5, 29.0], "elements": "O Si O O O O O O O O O O O Si Si Si O O Si Si O O O O Si Si O Si Si O Si O Si O O O O Si O Si Si O O O Si O O O O O Si O O O O O O O Si O Si O Si O O Si Si Si Si O O O O Hf O O O Hf O O O Hf O O Hf O O Hf Hf O O Hf O O O O Hf O O O O Hf Hf O Hf O Hf Hf O Hf O O O Hf O O Hf O O Hf O O O Hf Hf O Hf O O O O Hf Hf O O Hf O O O O O Hf O O Ga Ga O Ga O O Ba Ga O O Ga O Ba Ga O O O O O", "tags": "1001100011101111001100100000111001101100011111010110100111100001110011001211212221112211222111111221212222212112122211212211211122122112211122211111111111111111111", "positions_angstrom": [[7.776, 7.067, 12.267], [8.002, 7.991, 6.232], [7.133, 3.147, 7.603], [7.89, 6.506, 9.532], [0.582, 4.431, 9.613], [8.863, 3.274, 5.695], [6.727, 7.056, 5.846], [1.797, 2.548, 8.682], [10.216, 6.763, 12.661], [5.511, 6.658, 13.635], [1.572, 6.231, 11.068], [3.029, 1.208, 6.768], [0.432, 9.94, 14.796], [5.726, 10.393, 12.197], [0.583, 2.503, 12.17], [4.276, 7.53, 14.28], [7.755, 9.486, 5.57], [6.931, 1.698, 5.346], [3.513, 3.274, 11.896], [3.008, 9.308, 12.154], [6.109, 5.636, 7.978], [7.339, 0.576, 7.707], [0.082, 2.089, 10.686], [2.779, 5.827, 8.584], [5.842, 5.8, 6.391], [6.678, 1.872, 8.473], [9.803, 2.257, 8.151], [6.895, 0.259, 6.148], [4.67, 9.062, 9.705], [1.778, 5.601, 13.752], [0.884, 5.653, 12.429], [10.271, 7.116, 8.363], [10.006, 3.238, 6.832], [3.353, 8.823, 10.651], [4.712, 2.473, 11.186], [5.298, 10.439, 6.15], [5.692, 5.608, 10.673], [6.324, 2.58, 11.406], [10.113, 4.796, 7.278], [2.876, 5.554, 6.984], [8.895, 7.682, 9.022], [7.05, 2.309, 9.978], [6.733, 3.836, 12.357], [4.083, -0.02, 12.573], [9.136, 7.843, 11.994], [10.414, 1.327, 13.071], [8.03, 8.326, 7.817], [3.004, 4.238, 10.722], [1.516, 6.285, 6.399], [6.347, 9.479, 13.349], [0.153, 10.189, 13.236], [4.183, 9.732, 8.316], [6.619, 1.241, 12.262], [0.881, 2.665, 6.183], [4.234, 6.1, 6.26], [9.333, 8.35, 10.431], [3.209, 8.089, 13.224], [5.714, 9.913, 10.636], [2.014, 5.202, 9.894], [3.01, 3.944, 6.791], [10.464, 6.344, 6.939], [6.355, 4.455, 5.576], [4.367, 0.51, 7.354], [0.21, 4.093, 12.421], [2.208, 2.364, 12.348], [6.274, 6.365, 9.394], [2.219, 2.569, 7.102], [7.271, 3.165, 5.99], [0.347, 2.838, 9.307], [5.461, 7.757, 9.265], [9.401, 7.14, 5.933], [5.075, 1.674, 8.256], [10.092, 9.5, 17.523], [9.649, 10.107, 22.803], [4.434, 9.999, 19.4], [5.675, 1.51, 14.79], [6.148, 8.643, 21.41], [9.63, 5.732, 19.074], [2.648, 0.866, 21.223], [2.649, 3.392, 21.412], [7.899, 0.9, 23.179], [8.235, 8.326, 17.488], [6.392, 2.348, 17.723], [9.73, 6.966, 17.518], [7.898, 7.525, 21.7], [4.397, 6.151, 23.171], [4.401, 7.304, 19.544], [4.602, 3.329, 17.796], [2.649, 10.108, 22.805], [4.4, 8.959, 23.231], [9.647, 0.861, 21.22], [6.2, 0.68, 19.028], [7.958, 1.889, 19.67], [0.622, 1.824, 15.928], [9.368, 1.634, 17.604], [7.941, 7.241, 19.42], [6.138, 6.173, 15.759], [4.399, 0.901, 23.175], [2.649, 8.641, 21.412], [7.859, 9.919, 18.886], [6.149, 6.117, 21.218], [2.539, 6.024, 19.158], [4.398, 2.276, 21.704], [9.648, 3.386, 21.415], [6.149, 4.86, 22.8], [7.896, 3.711, 23.23], [4.397, 7.527, 21.702], [0.752, 3.061, 17.522], [7.898, 8.959, 23.227], [4.311, 8.723, 17.873], [4.134, 4.789, 19.053], [0.9, 3.708, 23.23], [1.004, 4.762, 18.978], [6.15, 10.11, 22.803], [9.65, 8.638, 21.412], [0.896, 6.149, 23.18], [9.678, 0.452, 19.194], [4.8, 8.67, 15.354], [9.652, 6.11, 21.219], [2.687, 0.769, 19.092], [2.643, 6.115, 21.221], [4.399, 3.71, 23.23], [8.183, 10.089, 15.919], [6.336, 10.231, 15.239], [0.898, 7.521, 21.705], [5.944, 4.988, 17.378], [6.16, 6.073, 19.09], [1.506, 9.852, 12.357], [0.899, 8.958, 23.231], [7.898, 6.152, 23.171], [7.766, 4.71, 19.295], [2.648, 4.859, 22.803], [7.897, 2.273, 21.705], [0.8, 7.269, 19.607], [9.451, 4.183, 17.536], [0.899, 2.273, 21.704], [6.148, 3.393, 21.409], [2.774, 2.293, 17.667], [1.539, 4.457, 16.265], [0.822, 1.996, 19.432], [6.151, 0.867, 21.223], [9.649, 4.858, 22.804], [0.896, 0.898, 23.175], [1.043, 10.002, 19.501], [1.115, 8.616, 18.228], [8.041, 3.127, 18.232], [6.858, 4.568, 14.882], [2.865, 4.81, 15.053], [9.417, 9.263, 12.758], [3.87, 6.379, 15.401], [2.837, 0.932, 15.187], [5.573, 3.318, 14.424], [5.641, 10.249, 17.209], [7.766, 7.271, 15.754], [9.918, 0.388, 16.108], [2.685, 10.001, 17.458], [9.73, 5.56, 15.242], [6.511, 5.757, 12.276], [6.086, 7.549, 17.606], [4.191, 3.616, 15.784], [4.496, 2.026, 19.51], [2.54, 7.478, 17.721], [4.071, 3.887, 13.306]]}, "run_times": ["melt and quench of 2 cells with the learned potential PET-MAD, 64 runs (163 atoms): 2,168 to 7,586 s each on 4 vCPUs (AMD EPYC, Intel Xeon).", "r²SCAN relaxation, 128 runs (163 atoms): 116 to 710 s each on 16 vCPUs (AMD EPYC, Intel Xeon).", "HSE06 single point, 4 runs (163 atoms): 454 to 679 s each on 16 vCPUs (AMD EPYC)."]}